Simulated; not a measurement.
{"formula": "K2CoPt2S4", "space_group": "C2/m", "property": "orbital make-up of the electronic states", "method": {"name": "r²SCAN, with Löwdin's projections of the states", "program": "our DFT code", "known_error": "In our tests on 61 crystals, our DFT code and VASP agreed within 0.05 eV on a centre and 1 point on a share nine times in ten, but another choice of orbitals often changes a share by 10 to 60% of itself, and typically moves a centre by 0.1 eV, or by 0.3 for an early metal's d and 0.7 for a metal's p."}, "notes": ["Our DFT code projects the states on free atoms' orbitals, made orthogonal by Löwdin's method, and our own script averages over energy, so counts and shares are approximate.", "A shell's centre is the mean energy of the middle 80% of its filled states, over all its element's atoms, and its marks are the means around their 10% and 90% points. Its count includes its share of the bonds, so a formally empty shell has one too.", "Energies are from the valence-band top, and states are counted down to −12 eV, or −17 for K 3p and S 3p. A shell may have gaps between its marks, so its centre is a mean and needn't be a level. Weight in a distant band can pull a mark far out, and the centre too.", "The shares of the highest filled and the lowest empty state are means over any states that are degenerate with them. Those within 0.3 eV can differ, since a flatter band nearby can outweigh that state.", "The rest of the states lies in shells that aren't named, such as most elements' outer s, or in no orbital, as between the atoms. Most metals' empty p shells aren't projected on, so their neighbours' counts and shares take in part of that weight.", "These states are calculated without spin–orbit coupling, which would split Pt 5d.", "The remaining notes are on the crystal's structure and ground state.", "r²SCAN's large moments can open a gap in a chalcogenide or pnictide of Fe, Co or Ni that is really a metal, as FeSe is, though a real gap may also be over twice as wide.", "r²SCAN can choose the wrong magnetic order, or give one to a crystal that really has none."], "caution": "The crystal's structure or ground state is in some doubt; see the notes after the results.", "values": {"filled_shells": {"K 3p": {"electrons_per_atom": 6.0, "centre_eV": -14.79, "lower_mark_eV": -14.9, "upper_mark_eV": -14.6}, "Co 3d": {"electrons_per_atom": 7.7, "centre_eV": -1.82, "lower_mark_eV": -4.5, "upper_mark_eV": -0.4}, "Pt 5d": {"electrons_per_atom": 8.7, "centre_eV": -3.42, "lower_mark_eV": -6.1, "upper_mark_eV": -1.4}, "S 3p": {"electrons_per_atom": 4.7, "centre_eV": -4.16, "lower_mark_eV": -6.5, "upper_mark_eV": -1.4}}, "shares_within_0.3_eV_of_the_valence_band_top_percent": {"Co 3d": 58, "S 3p": 18, "Pt 5d": 18, "the rest": 6}, "shares_within_0.3_eV_of_the_conduction_band_bottom_percent": {"Co 3d": 45, "S 3p": 34, "Pt 5d": 11, "the rest": 10}, "shares_of_the_highest_filled_state_percent": {"Co 3d": 63, "Pt 5d": 18, "S 3p": 14, "the rest": 5}, "shares_of_the_lowest_empty_state_percent": {"Co 3d": 77, "S 3p": 13, "Pt 5d": 2, "the rest": 8}}, "structure": {"cell": {"a": 6.525, "b": 13.071, "c": 5.689, "beta": 120.36}, "sites": [["K", "4g", 0, 0.3433, 0], ["Co", "2a", 0, 0, 0], ["Pt", "2c", 0, 0, 0.5], ["Pt", "2d", 0, 0.5, 0.5], ["S", "8j", 0.1782, 0.1143, 0.3356]], "relaxed_in": "r²SCAN", "starting_structure": "a calculated one, made by putting other elements into a structure from the Materials Project or the Crystallography Open Database and relaxing it with the learned potential PET-OMat"}, "ground_state": {"method": "r²SCAN", "program": "our DFT code", "energy_above_hull_meV_per_atom": 38, "magnetic_order": "antiferromagnetic", "kind_of_order_is_decided_in_this_method": false}, "notes_on_the_results": {"notes": ["The highest energy at which K 3p holds most of the states is −14.50 eV, with no empty range between that and the next filled states.", "The remaining notes are on the crystal's structure and ground state.", "The crystal's relaxation began in space group Fmmm with 9 atoms in the primitive cell, and didn't keep that symmetry.", "The magnetic order is undecided, since the lowest states are too close to rank with confidence.", "The gap depends on the order: in r²SCAN and on the same k-points, another state, with a net moment of 1.0 μB per formula unit, has a gap that is 0.17 eV narrower."]}, "run_times": {"this_property": ["Our DFT code, r²SCAN single point with density of states (18 atoms, 90 k-points, 480-point k-mesh for the density of states, spin-polarised): 2.9 min on 16 vCPUs (Intel Xeon)."]}}